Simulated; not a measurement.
{"formula": "LaOF", "space_group": "P4/nmm", "property": "point defect", "of": {"defect": "Co on La's site"}, "method": {"name": "r²SCAN supercell at one k-point, searched from several starting structures in PBEsol, relaxed in VASP, given its energies by single points in our DFT code, corrected for its size, and set against HSE06's band edges", "program": "VASP 6.6.1 for the supercells' structures, with our DFT code for their energies, our DFT code for the band edges and the permittivity, and pydefect 0.10.1 for the correction", "known_error": "Twenty-nine levels of Ti to Cu, nearly all in tetrahedral semiconductors, were 0.2 eV from measured ones on average, but both in gaps of over 3.5 eV were 0.8 too high; formation energies were 0.5 eV off for Schottky and Frenkel pairs, nearly all in halides, and a like calculation of neutral oxygen vacancies was 0.8 eV off. All those tests but the oxygen vacancies' had VASP's energies for the supercells, and not our DFT code's. The cells weren't relaxed again in our DFT code, which would usually change the energies only slightly. A capture's relaxation and emission peak are more sensitive to that."}, "notes": ["Charges from +2 to −4 were calculated, in a supercell of 48 atoms whose images lie 10.0 Å apart. There, at one mean-value k-point, away from Γ, VASP relaxed 34 defect structures with PBEsol, and then, with r²SCAN, the best at each charge that the defect held. A relaxation stops, often at its first step in the second functional, once it is predicted to gain under 4 meV more in the first or 8 meV in the second, and that gain is counted. One that runs out of steps may have up to 50 meV left. The size correction (after Kumagai and Oba) uses a static permittivity of 11.1 to 15.7 by axis.", "The remaining notes are on the crystal's structure and ground state.", "The gap in r²SCAN is typically 20 to 30% too narrow, by our tests."], "caution": "Some of these results are doubtful; see the notes after them.", "values": {"host_band_gap_eV": 6.36, "stable_charges": [1, 0, -1, -2, -3, -4], "transition_levels": [{"charges": "+1/0", "above_valence_band_eV": 1.6, "below_conduction_band_eV": 4.76}, {"charges": "0/-1", "above_valence_band_eV": 3.06, "below_conduction_band_eV": 3.31}, {"charges": "-1/-2", "above_valence_band_eV": 4.35, "below_conduction_band_eV": 2.01}, {"charges": "-2/-3", "above_valence_band_eV": 5.49, "below_conduction_band_eV": 0.87}, {"charges": "-3/-4", "above_valence_band_eV": 5.97, "below_conduction_band_eV": 0.39}], "formation_energy_with_fermi_level_at_valence_band_top_eV": {"+1": -0.41, "0": 1.19, "-1": 4.25, "-2": 8.6, "-3": 14.09, "-4": 20.06}, "formation_energy_with_fermi_level_in_mid_gap_eV": 1.07, "growth_for_these_energies": {"favours_the_defect": "most", "chemical_potentials_from_elements_at_0_K_eV": {"Co": -1.72, "La": -8.04}, "in_equilibrium_with": ["O₂ gas at 1000 K and 1 bar", "solid Co₃O₄ from the Materials Project", "solid LaF₃ from the Materials Project"]}, "unpaired_electrons": {"+1": 3, "0": 2, "-1": 1, "-2": 2, "-3": 1, "-4": 2}, "capture_of_a_carrier": {"charge_before": 0, "captures": "electron", "zero_phonon_line_eV": 3.31, "relaxation_energy_eV": 1.1, "mean_phonon_energy_meV": 62, "huang_rhys_factor": null, "classical_barrier_to_nonradiative_capture_eV": null, "emission_peak_if_radiative_eV": 2.21, "emission_width_at_300_K_eV": 0.67}}, "structure": {"origin_choice": 2, "cell": {"a": 4.076, "c": 5.827}, "sites": [["La", "2c", 0.25, 0.25, 0.2156], ["O", "2a", 0.75, 0.25, 0], ["F", "2b", 0.75, 0.25, 0.5]], "relaxed_in": "r²SCAN", "starting_structure": "a calculated one from the Materials Project"}, "ground_state": {"method": "r²SCAN", "program": "our DFT code", "energy_above_hull_meV_per_atom": 0, "magnetic_order": "none"}, "notes_on_the_results": {"notes": ["Aligned by the mean electrostatic potential, HSE06's valence-band top lies 0.66 eV below r²SCAN's, and its conduction-band bottom 0.63 eV above r²SCAN's, whose gap is 5.08 eV with the supercell's settings. Unless it is said below, a deep level stays put while those edges move, so its depth changes by that edge's shift.", "The formation energies and levels are from single points in our DFT code with r²SCAN, at the same k-point, on the structures that VASP relaxed: the perfect cell's and the defect's at charges of +2, +1, 0, −1, −2, −3 and −4. The elements' energies are our DFT code's too, as the chemical potentials are. The structures, the spins, the orbitals that decide which states count and the relaxation that follows a capture are VASP's. So are r²SCAN's own gap and band edges above.", "At a charge of 0, with two unpaired electrons and 91% of the atoms' spin on one Co, it has 4 O at 1.85 Å, where La had 4 O at 2.39 Å and 4 F at 2.63 Å (of which 4 F are now 3.73 Å away), and lies 1.1 Å off the site. At a charge of −1, with one unpaired electron and 90% of the atoms' spin on one Co, it has 4 O at 1.88 to 1.96 Å, where La had 4 O at 2.39 Å and 4 F at 2.63 Å (of which 4 F are now 3.78 Å away), and lies 1.2 Å off the site. At a charge of +1, with three unpaired electrons and 76% of the atoms' spin on one Co, it has 4 O at 1.79 Å, where La had 4 O at 2.39 Å and 4 F at 2.63 Å (of which 4 F are now 3.75 Å away), and lies 1.1 Å off the site. At a charge of −2, with two unpaired electrons and 92% of the atoms' spin on one Co, it has 4 O at 1.98 to 2.16 Å, where La had 4 O at 2.39 Å and 4 F at 2.63 Å (of which 4 F are now 3.79 to 3.82 Å away), and lies 1.2 Å off the site. At a charge of −3, with one unpaired electron and 84% of the atoms' spin on one Co, it has 4 O at 2.07 to 2.14 Å, where La had 4 O at 2.39 Å and 4 F at 2.63 Å (of which 4 F are now 4.01 Å away), and lies 1.5 Å off the site.", "At a charge of 0 the defect can capture an electron from the conduction-band bottom, which frees 3.31 eV. The atoms then move, by 1.7 amu^½ Å in mass-weighted distance, and give 1.10 eV to phonons, so the emission peaks at 2.21 eV. Of that relaxation, 0.50 eV is the correction for the cell's size, mostly for the ions' polarisation beyond it. The motion and its forces are only those within the cell. By the forces that set off that motion, the phonons' mean energy is 62 meV. That makes the band 0.61 eV wide at half its height in the cold, and 0.67 eV at 300 K. The classical barrier to capture and the Huang–Rhys factor are too sensitive to the small forces that were left on the initial structure to be given. Any error in HSE06's gap passes into these energies. Stiff modes rule the phonons' mean energy, so a Huang–Rhys factor made from it would be a lower bound. This isn't the light of a transition within Co's own d or f shells, which wasn't calculated. In our tests in GaN, this method's emission peaks were 0.15 to 0.9 eV too low.", "Where Co has a partly filled d or f shell, its levels are less sure, since r²SCAN misplaces such a shell. Much of the conduction-band bottom lies on La, whose 4f levels r²SCAN misplaces, so the defect's levels are less sure than usual.", "With the Fermi level at the valence-band top, the formation energy is 0.90 eV at a charge of +2. By these runs that charge is never stable, and in a larger cell the defect may not keep it.", "F₂ and O₂ are taken as no richer than at 1000 K and 1 bar, and all else is at 0 K. With the Fermi level less than 0.41 eV above the valence-band top, or less than 2.12 eV below the conduction-band bottom, its energy is below zero, so it would form until it had pushed the Fermi level back.", "The size correction reaches 3.1 eV, so the energy at a charge of −3 and −4 is less sure. The level (−3/−4) lies inside r²SCAN's own conduction band, and would leave the gap if it moved with that edge to HSE06's. Its structure at a charge of −4 isn't described here, and may differ by bonds that are broken or made. An electron that might trap itself beside it wasn't sought. Places off the site weren't searched at a charge of 0, and so small an ion may lie lower at one. Only the nearest neighbours are listed, so longer bonds may be left out. HSE06 often makes so wide a gap too narrow, by a few tenths of an eV or, in the widest, by over 2 eV, so levels may lie further from one edge or both than is given, and one just inside the true gap may be missed. The edges' error also passes into the formation energies of charged states, and of those with a shallow or localised carrier."]}, "run_times": {"this_property": ["Our DFT code, r²SCAN single point, 9 runs: from 8 s (6 atoms, 96 k-points) to 99 s (48 atoms, 1 k-point, spin-polarised, charged cell) on 4 vCPUs (Intel Xeon), summing to 7.6 min.", "Our DFT code, HSE06 single point with band energies (6 atoms, 64 k-points, bands at 4 k-points): 23 s on 16 vCPUs (AMD EPYC).", "Our DFT code, r²SCAN single point with band energies (6 atoms, 245 k-points, bands at 4 k-points): 9 s on 4 vCPUs (Intel Xeon).", "Our DFT code, r²SCAN DFPT Γ-point phonons, permittivity and Born charges with their ground state (6 atoms, 96 k-points, further k-points of its own for the field's response): 34 s on 4 vCPUs (Intel Xeon).", "pydefect, finite-size charge corrections, 42 runs: 1 to 4 s each on 4 vCPUs, summing to 1.8 min.", "Its runs, timed or not, include those on the perfect crystal, and any on an element, but not those behind its hull of competing phases."]}}